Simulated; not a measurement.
{"formula": "BaCaCuO3", "space_group": "C2/m", "property": "lattice thermal conductivity", "of": {"temperature_K": 600}, "method": {"name": "the phonons' Boltzmann equation with three-phonon, four-phonon and isotope scattering but none by spins, and wave-like tunnelling between branches, on forces from r²SCAN", "program": "The DFT code, phono3py 4.13 and FourPhonon 1.3, with our own scripts for the force constants", "known_error": "In our test of r²SCAN near 300 K on 7 crystals with such strongly damped phonons, it was typically a factor of 1.4 from the measured value, and mostly too low. None of those was a metal or a magnet, or held hydrogen."}, "notes": ["Ba and Ca are ordered here on sites with like surroundings, over which a real sample may mix them at random. The conductivity is the ordered model's. Scattering by disorder is left out, so the disordered alloy's may be several times lower, above all where it mixes unlike masses.", "The conductivity is a mean over directions, for the perfect lattice as it is at 0 K, whether or not that survives to this temperature.", "The force constants were fitted to the forces in 58 randomly displaced supercells, with Born charges found by perturbation theory with PBEsol+U, on the crystal as relaxed in that, with a U of 7 eV on Cu.", "The strongest bonds set the cubic forces' share, which says little of a loosely held atom.", "The carriers' medians are weighted by the heat that each mode carries, and that of the free path needn't be the product of the other two. These medians follow whichever modes still carry the heat, so more scattering can raise them.", "Branches are counted from the lowest at each wavevector.", "The phonons' mesh has 910 wavevectors, and a listed mode's share of the heat is that of all its equivalent wavevectors together. The modes nearest Γ also stand for the longer waves that the mesh misses, so their shares, and those of the lowest frequencies, depend on the mesh.", "Tunnelling between branches is in the conductivity, and is left out of the shares of the heat and of the medians.", "The heat capacity and the diffusivity too are the vibrations' alone.", "Wavevectors q are in the reciprocal axes of the conventional cell.", "The remaining notes are on the crystal's structure and ground state.", "r²SCAN can choose the wrong magnetic order, or give one to a crystal that really has none."], "caution": "Some of these results are doubtful; see the notes after them.", "structure": {"cell": {"a": 12.998, "b": 3.91, "c": 7.148, "beta": 105.47}, "sites": [["Ba", "4i", 0.1447, 0, 0.0771], ["Ca", "4i", 0.1484, 0, 0.5685], ["Cu", "4i", 0.498, 0, 0.7137], ["O", "4i", 0.001, 0, 0.2859], ["O", "4i", 0.3418, 0, 0.6483], ["O", "4i", 0.3481, 0, 0.2024]], "relaxed_in": "r²SCAN", "starting_structure": "a calculated one from the Alexandria database"}, "values": {"conductivity_W_per_m_K": 2.2, "conductivity_by_axis_W_per_m_K": {"a": 2.3, "b": 2.7, "c": 1.7}, "isotopically_pure_conductivity_W_per_m_K": 2.2, "conductivity_in_100_nm_grains_W_per_m_K": 1.9, "conductivity_by_axis_within_one_100_nm_grain_W_per_m_K": {"a": 1.9, "b": 2.4, "c": 1.4}, "frequency_below_which_heat_is_carried_in_100_nm_grains_cm-1": {"50%": 74, "90%": 320}, "percent_of_heat_by_the_lowest_three_branches_in_100_nm_grains": 61, "lattice_thermal_diffusivity_mm2_per_s": 0.82, "isochoric_heat_capacity_MJ_per_m3_K": 2.73, "heat_carriers": {"median_free_path_nm": 10, "median_speed_km_per_s": 2.8, "median_lifetime_ps": 3.5, "percent_of_heat_capacity_that_carries_half_the_heat": 0.78}, "frequency_below_which_heat_is_carried_cm-1": {"50%": 62, "90%": 269}, "percent_of_heat_by_frequency_cm-1": {"0 to 50": 39, "50 to 100": 34, "100 to 150": 8, "150 to 200": 6, "200 to 250": 3, "250 to 300": 2, "300 to 350": 1, "350 to 400": 2, "400 to 450": 2, "over 450": 3}, "percent_of_heat_by_branch": {"1": 16, "2": 32, "3": 20, "4": 3, "5": 3, "6": 2, "7 to 36": 23}, "modes_that_carry_the_most_heat": [{"branch": 2, "at": "q = (1/5, 0, 0)", "equivalent_wavevectors": 2, "frequency_cm-1": 19, "speed_km_per_s": 3.5, "lifetime_ps": 87, "percent_of_heat": 4.7}, {"branch": 2, "at": "q = (0, 1/13, 0)", "equivalent_wavevectors": 2, "frequency_cm-1": 23, "speed_km_per_s": 3.5, "lifetime_ps": 53, "percent_of_heat": 3.9}, {"branch": 3, "at": "q = (1/5, 1/13, 0)", "equivalent_wavevectors": 4, "frequency_cm-1": 50, "speed_km_per_s": 5.6, "lifetime_ps": 8.4, "percent_of_heat": 2.4}, {"branch": 3, "at": "q = (0, 0, 1/7)", "equivalent_wavevectors": 2, "frequency_cm-1": 37, "speed_km_per_s": 5.2, "lifetime_ps": 14, "percent_of_heat": 2.4}, {"branch": 3, "at": "q = (1/5, 0, −1/7)", "equivalent_wavevectors": 2, "frequency_cm-1": 40, "speed_km_per_s": 5.1, "lifetime_ps": 13, "percent_of_heat": 1.9}, {"branch": 3, "at": "q = (1/5, 0, 0)", "equivalent_wavevectors": 2, "frequency_cm-1": 31, "speed_km_per_s": 5.9, "lifetime_ps": 13, "percent_of_heat": 1.9}, {"branch": 2, "at": "q = (0, 1/13, 1/7)", "equivalent_wavevectors": 4, "frequency_cm-1": 32, "speed_km_per_s": 3.2, "lifetime_ps": 17, "percent_of_heat": 1.7}, {"branch": 1, "at": "q = (1/5, 0, 0)", "equivalent_wavevectors": 2, "frequency_cm-1": 14, "speed_km_per_s": 2.6, "lifetime_ps": 52, "percent_of_heat": 1.6}], "heat_capacity_weighted_anharmonic_linewidth_percent_of_frequency": 6.3, "cubic_forces_at_classical_thermal_displacements_percent_of_harmonic": 25, "four_phonon_percent_of_heat_carrying_phonons_scattering": 10, "tunnelling_percent_of_conductivity": 21}, "ground_state": {"method": "r²SCAN", "program": "dft", "energy_above_hull_meV_per_atom": 39, "magnetic_order": "antiferromagnetic"}, "notes_on_the_results": {"notes": ["The forces are those of the antiferromagnetic state that was calculated, at 0 K. Its spins then have less symmetry than the crystal, so the fit averages the force constants over their domains, and misses the harmonic forces by 1.1%. Heat that the spins carry is left out, and so is their scattering of phonons. That scattering would lower the lattice's part, above all where the spins are disordered. In our test at 300 K, MnF₂, MnO and MnTe, and NiO and Fe₂O₃ with a U, came out at 0.7 to 1.4 times their measured conductivities, but Cr₂O₃ at 3.4 times.", "The conductivity would be 9% higher without four-phonon scattering, and 1% lower in the relaxation-time approximation.", "Our own correction for the longest sound waves, which phono3py's mesh samples poorly, gives 10% of the conductivity.", "The grains' walls are taken to scatter every phonon. The conductivity in grains includes 0.48 W/(m K) of tunnelling, which was calculated again with the walls' scattering added to the modes' widths. The values by axis within one grain include tunnelling.", "Tunnelling isn't calculated again for the mean values without four-phonon scattering and with one isotope of each element, but is held at 0.48 W/(m K).", "By the fitted force constants, the lowest optical mode at Γ is 84 cm⁻¹, moving the atoms mostly along b, with 97% of its kinetic energy on Ba; and the lowest mode of the waves that double the cell, at q = (0, 0, 1/2), is 54 cm⁻¹, moving the atoms mostly along b, with 81% of its kinetic energy on Ba and 10% on Cu. A mode can be low because its atoms are heavy, so these shares needn't show which atom is held most loosely.", "At 600 K its phonons are strongly damped. Heat then also shifts their frequencies, which is left out, and can change the value by a third or more.", "A separate calculation of its harmonic spectrum, by frozen waves, found no imaginary mode at its own wavevectors.", "The remaining notes are on the crystal's structure and ground state.", "Without a U, the gap in r²SCAN of a compound with moments on an open d shell can be several times too narrow."]}, "run_times": {"this_property": ["Drawing of randomly displaced supercells: 3 s on 4 vCPUs (AMD EPYC).", "r²SCAN single point, 62 runs (spin-polarised): from 16 s (72 atoms, 6 k-points) to 2.2 min (120 atoms, 12 k-points) on 16 vCPUs (AMD EPYC), summing to 56 min.", "PBEsol+U single point, 3 runs (24 atoms, spin-polarised): from 12 s (36 k-points) to 23 s (120 k-points) on 16 vCPUs (AMD EPYC), summing to 48 s.", "PBEsol+U single point, 2 runs (24 atoms, 18 k-points, spin-polarised, light settings): 11 s each on 4 vCPUs (AMD EPYC).", "PBEsol+U search for the lowest filling of the orbitals, 2 runs (24 atoms, 12 k-points, spin-polarised, light settings): 10 to 20 s each on 4 vCPUs (AMD EPYC).", "PBEsol+U relaxation (24 atoms, 36 k-points, spin-polarised, 5 steps): 18 s on 16 vCPUs (AMD EPYC).", "PBEsol+U single point with band energies, 3 runs (24 atoms, 120 k-points, spin-polarised): from 24 s (bands at 15 k-points) to 42 s (bands at 75 k-points) on 16 vCPUs (AMD EPYC), summing to 94 s.", "PBEsol+U DFPT permittivity and Born charges with their ground state (24 atoms, 75 k-points, further k-points of its own for the field's response, spin-polarised): 3.3 min on 16 vCPUs (AMD EPYC).", "phono3py and FourPhonon, phonon Boltzmann transport with three-phonon scattering and randomly sampled four-phonon processes, after a fit of force constants to given forces (12 atoms, 910 three-phonon q-points): 8.9 min on 16 vCPUs (AMD EPYC).", "Together these used 19 vCPU-hours."]}}